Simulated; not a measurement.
{"material": "amorphous SiO₂/largely crystalline HfO₂ with an oxide layer of 75% Sc and 25% Ta", "family": "dipole layers between amorphous silica and largely crystalline hafnia", "design": {"dopant": "Ta", "codopant": "Sc", "share": 75}, "added_cations_1e14_per_cm2": {"Sc": 5.44, "Ta": 1.81}, "method": "Learned potentials made this structure. NEP89 quenched the two films, and PET-MAD relaxed them, and then, with every mass set to 25 u, melted the middle of the stack at 5000 K, held it at 3200 K for 4.5 ps, cooled it to 1400 K in 9 ps and then to 100 K, and relaxed it. r²SCAN at 500 eV (PAW, Γ point, dipole correction) then relaxed it for up to 12 steps, towards 0.12 eV/Å. Atoms tagged 0 stayed where the potentials put them, and those tagged 2 moved as one body. The undoped stacks' and crystalline oxides' values were calculated beforehand in the DFT code, with the same PAW files. A threshold shift is the vacuum step of a blank, which is the same stack with a layer of HfO₂, less this stack's.", "check_against_measurements": "This method missed its check: for six elements, differences between mean shifts were 0.32 V off, where 0.25 was allowed and predicting no change gives 0.44. That supports a large change's direction, and not its size. The other quantities are unchecked. Measured with Sc alone, in other stacks: −0.05 V for a whole film of its oxide, with fixed charge taken out (Adachi et al., ECS Transactions 11(4), 157, 2007).", "limits": "There is no silicon channel, gate metal or fixed charge, and the layer was put at the interface by hand. The potentials have no explicit long-range electrostatics. PET-MAD's energies favour large dipoles more than r²SCAN's do, so it probably exaggerates differences between layers. The slab's free faces can set its gap. The melt's height is fixed by an assumed volume for each oxide, which the added thickness mostly repeats.", "note": "This is one small glass. Its step scatters from glass to glass by 0.6 to 1.2 V, depending on the layer, so only the mean of many is a prediction. A state's shares are as the DFT code divides it among the atoms, and another division would give other shares.", "zero_of_the_shifts": "The blank only adds HfO₂ to HfO₂, which should shift nothing, yet its vacuum step lies 0.26 ± 0.05 V from that of the stack with no layer, for an unknown cause. So the zero of these shifts is unsure by about that much, and those from the blank were mostly more negative than the measured ones. This layer's mean shift is negative from the blank and positive from the stack with no layer, so the calculation doesn't show which way it moves a threshold.", "threshold_shift_of_all_cells_V": {"mean": -0.131, "standard_error": 0.081, "cells": 126, "mean_from_the_stack_with_no_layer": 0.129}, "r2SCAN": {"vacuum_step_hafnia_less_silica_eV": 0.077, "slab_gap_eV": 3.743, "highest_filled_state_shares": {"O": 0.95, "Si": 0.0, "Hf": 0.05, "Sc": 0.0, "Ta": 0.0}, "lowest_empty_state_shares": {"O": 0.23, "Si": 0.02, "Hf": 0.08, "Sc": 0.67, "Ta": 0.01}, "threshold_shift_V": -1.899, "largest_force_left_eV_per_angstrom": 0.11, "dopants": {"Sc": {"effective_coordination_number": 4.85, "oxygen_bond_angstrom": 2.081, "share_of_its_oxygens_on_Si": 0.32, "share_of_its_oxygens_on_Hf": 0.64}, "Ta": {"effective_coordination_number": 5.41, "oxygen_bond_angstrom": 1.956, "share_of_its_oxygens_on_Si": 0.2, "share_of_its_oxygens_on_Hf": 0.5}}, "Si_O_Si_bridges": 43, "oxygens_on_one_Si": 10, "O_O_bonds": 0}, "structure_from_the_learned_potentials": {"cell_angstrom": [10.5, 10.5, 29.0], "elements": "O O Si O O O O O O Si Si Si Si O O Si O Si O O O Si Si O O Si O O Si O O O O Si O Si Si O O Si O O O O O O O O Si O O O Si O O O O Si Si Si Si O Si Si O O O O O Si O O Hf O O Hf O Hf Hf O O O Hf Hf O O Hf O Hf O Hf O O O Hf O Hf O O O O O Hf O O O O O O O O O O O O O O O O Hf O O Hf Hf O O O Hf O O Hf Hf O O O Hf O O Hf Hf O Hf Hf Hf O O O Sc Sc Sc O Sc O Ta Ta O O O O O Sc O O O O Sc", "tags": "1100100101001000111011101110101010011110011010010110010101100001001110102121212121212111222222121111122122221112111121111112112222112222122121221111111111111111111111", "positions_angstrom": [[0.403, 1.748, 12.914], [4.338, 8.971, 9.837], [0.344, 5.976, 6.243], [9.718, 9.804, 5.432], [4.545, 2.721, 10.547], [4.152, 6.838, 7.93], [7.251, 0.693, 5.316], [9.204, 4.443, 11.171], [0.529, 8.757, 7.55], [5.576, 9.514, 10.735], [0.458, 9.596, 8.922], [3.5, 6.407, 6.503], [5.703, 6.438, 11.648], [6.832, 5.11, 6.793], [0.654, 3.058, 7.975], [5.507, 4.121, 6.662], [6.743, 10.213, 9.817], [9.276, 8.796, 11.275], [7.902, 5.649, 9.188], [6.113, 8.684, 7.936], [1.357, 2.126, 10.541], [5.452, 3.833, 9.792], [8.384, 5.825, 10.725], [4.323, 5.068, 6.046], [2.571, 7.573, 12.107], [1.644, 8.741, 11.533], [4.612, 2.225, 15.536], [5.189, 3.599, 8.17], [0.372, 2.065, 9.251], [5.562, 2.706, 5.79], [7.224, 5.828, 11.884], [8.28, 10.356, 7.519], [8.115, 9.592, 12.03], [6.818, 10.139, 8.202], [4.544, 0.043, 5.4], [1.674, 1.349, 11.952], [4.817, 3.493, 14.46], [5.182, 0.336, 11.672], [9.603, 9.5, 9.841], [5.759, 1.071, 5.953], [3.595, 9.379, 7.55], [5.176, 6.404, 13.18], [6.983, 3.36, 10.141], [9.48, 6.137, 7.173], [8.886, 0.406, 14.454], [8.721, 3.647, 7.523], [3.735, 7.748, 5.541], [1.537, 8.84, 9.896], [0.486, 8.895, 5.916], [9.354, 2.203, 9.815], [9.102, 7.213, 10.883], [1.92, 6.02, 6.721], [4.563, 8.34, 8.354], [8.25, 2.317, 12.292], [1.916, 9.595, 5.472], [5.163, 5.353, 10.484], [0.292, 7.362, 5.347], [4.56, 1.879, 11.938], [8.378, 2.966, 10.841], [8.717, 0.44, 6.048], [3.476, 9.358, 5.922], [0.119, 4.393, 5.764], [10.071, 3.192, 6.759], [10.288, 1.217, 14.404], [9.642, 1.796, 6.046], [0.574, 0.648, 8.546], [5.407, 2.644, 13.092], [2.012, 10.29, 11.909], [6.072, 4.382, 14.979], [8.234, 5.179, 7.66], [5.976, 8.024, 11.318], [5.866, 0.78, 7.549], [6.649, 5.859, 22.157], [1.707, 8.178, 17.749], [4.9, 6.972, 21.866], [6.909, 6.116, 14.465], [6.648, 4.486, 23.629], [4.76, 4.156, 19.59], [1.402, 3.195, 23.257], [10.06, 2.992, 19.857], [3.151, 4.486, 23.628], [6.694, 0.323, 19.975], [8.401, 8.445, 23.253], [1.498, 9.603, 19.529], [1.403, 9.7, 21.671], [3.142, 0.292, 20.029], [8.288, 4.073, 19.564], [9.998, 2.75, 14.958], [3.149, 5.859, 22.155], [3.15, 9.736, 23.629], [10.15, 0.612, 22.153], [10.15, 4.488, 23.63], [3.15, 2.045, 23.684], [6.65, 7.295, 23.682], [10.192, 6.726, 18.301], [1.402, 4.45, 21.674], [9.482, 4.074, 16.508], [10.027, 5.57, 19.965], [10.271, 5.976, 16.35], [6.471, 3.04, 19.33], [6.708, 5.576, 19.979], [8.398, 4.45, 21.674], [8.401, 3.195, 23.257], [10.275, 8.304, 19.594], [10.15, 2.047, 23.681], [3.149, 7.295, 23.68], [4.9, 1.724, 21.867], [10.15, 7.298, 23.681], [8.642, 0.129, 18.074], [10.125, 8.718, 15.99], [8.372, 7.943, 17.893], [8.399, 9.7, 21.669], [1.123, 0.103, 17.731], [6.663, 8.338, 19.71], [4.84, 8.12, 18.039], [8.321, 7.713, 14.356], [8.4, 6.975, 21.866], [1.505, 5.738, 18.315], [6.758, 10.307, 16.472], [6.501, 6.872, 18.308], [3.138, 8.321, 19.891], [8.435, 5.317, 17.945], [8.094, 8.852, 16.051], [6.65, 0.609, 22.157], [10.256, 0.311, 20.06], [0.492, 3.396, 17.57], [10.15, 9.738, 23.623], [1.401, 8.445, 23.253], [4.9, 9.697, 21.672], [1.402, 1.727, 21.866], [8.484, 9.36, 19.6], [1.316, 4.104, 19.499], [4.901, 4.448, 21.672], [6.651, 2.045, 23.683], [6.651, 9.736, 23.628], [4.901, 8.443, 23.256], [1.769, 7.714, 14.923], [8.4, 1.726, 21.866], [3.15, 0.61, 22.158], [3.224, 6.882, 18.534], [1.4, 6.975, 21.865], [4.845, 9.648, 19.508], [10.149, 5.86, 22.158], [4.901, 3.194, 23.255], [8.454, 2.715, 17.694], [0.969, 0.375, 15.064], [3.384, 9.821, 15.856], [2.682, 6.256, 13.651], [6.908, 1.28, 18.214], [10.158, 1.527, 18.383], [3.542, 4.436, 14.162], [7.401, 0.561, 13.115], [4.835, 5.541, 18.095], [4.946, 0.373, 15.874], [1.497, 9.331, 16.146], [4.969, 0.559, 17.906], [0.126, 8.647, 12.203], [8.707, 5.033, 14.464], [3.246, 5.622, 20.119], [5.791, 0.034, 14.229], [10.278, 6.974, 14.646], [3.055, 1.944, 12.511], [6.677, 7.138, 16.163], [0.753, 5.479, 13.49], [3.069, 3.179, 19.319], [9.93, 4.025, 13.283]]}, "structure_after_r2SCAN": {"cell_angstrom": [10.5, 10.5, 29.0], "elements": "O O Si O O O O O O Si Si Si Si O O Si O Si O O O Si Si O O Si O O Si O O O O Si O Si Si O O Si O O O O O O O O Si O O O Si O O O O Si Si Si Si O Si Si O O O O O Si O O Hf O O Hf O Hf Hf O O O Hf Hf O O Hf O Hf O Hf O O O Hf O Hf O O O O O Hf O O O O O O O O O O O O O O O O Hf O O Hf Hf O O O Hf O O Hf Hf O O O Hf O O Hf Hf O Hf Hf Hf O O O Sc Sc Sc O Sc O Ta Ta O O O O O Sc O O O O Sc", "tags": "1100100101001000111011101110101010011110011010010110010101100001001110102121212121212111222222121111122122221112111121111112112222112222122121221111111111111111111111", "positions_angstrom": [[0.508, 1.51, 12.703], [4.369, 8.955, 9.838], [0.344, 5.976, 6.243], [9.718, 9.804, 5.432], [4.643, 2.66, 10.519], [4.152, 6.838, 7.93], [7.251, 0.693, 5.316], [9.3, 4.435, 11.066], [0.529, 8.757, 7.55], [5.626, 9.479, 10.724], [0.458, 9.596, 8.922], [3.5, 6.407, 6.503], [5.788, 6.407, 11.595], [6.832, 5.11, 6.793], [0.654, 3.058, 7.975], [5.507, 4.121, 6.662], [6.783, 10.205, 9.81], [9.412, 8.758, 11.295], [7.929, 5.695, 9.173], [6.113, 8.684, 7.936], [1.518, 2.115, 10.453], [5.514, 3.796, 9.779], [8.488, 5.826, 10.687], [4.323, 5.068, 6.046], [2.723, 7.487, 11.939], [1.809, 8.682, 11.422], [4.888, 2.126, 15.483], [5.189, 3.599, 8.17], [0.443, 2.063, 9.246], [5.562, 2.706, 5.79], [7.323, 5.81, 11.837], [8.28, 10.356, 7.519], [8.223, 9.52, 12.023], [6.818, 10.139, 8.202], [4.544, 0.043, 5.4], [1.851, 1.254, 11.819], [5.049, 3.404, 14.422], [5.221, 0.28, 11.643], [9.63, 9.476, 9.845], [5.759, 1.071, 5.953], [3.595, 9.379, 7.55], [5.279, 6.345, 13.119], [7.064, 3.345, 10.075], [9.48, 6.137, 7.173], [9.116, 0.284, 14.38], [8.721, 3.647, 7.523], [3.735, 7.748, 5.541], [1.57, 8.786, 9.803], [0.486, 8.895, 5.916], [9.436, 2.18, 9.813], [9.271, 7.167, 10.906], [1.92, 6.02, 6.721], [4.563, 8.34, 8.354], [8.378, 2.339, 12.254], [1.916, 9.595, 5.472], [5.24, 5.312, 10.456], [0.292, 7.362, 5.347], [4.666, 1.823, 11.914], [8.45, 2.971, 10.799], [8.717, 0.44, 6.048], [3.476, 9.358, 5.922], [0.119, 4.393, 5.764], [10.071, 3.192, 6.759], [10.534, 1.048, 14.246], [9.642, 1.796, 6.046], [0.574, 0.648, 8.546], [5.563, 2.583, 13.017], [2.282, 10.222, 11.715], [6.352, 4.273, 14.849], [8.234, 5.179, 7.66], [6.068, 7.98, 11.241], [5.866, 0.78, 7.549], [7.009, 5.543, 21.916], [2.088, 7.969, 17.509], [5.26, 6.657, 21.625], [7.177, 5.992, 14.285], [7.007, 4.17, 23.388], [5.108, 3.878, 19.341], [1.761, 2.88, 23.016], [10.426, 2.71, 19.626], [3.51, 4.171, 23.387], [7.081, 0.033, 19.72], [8.76, 8.13, 23.012], [1.857, 9.326, 19.306], [1.762, 9.385, 21.429], [3.494, -0.001, 19.788], [8.64, 3.792, 19.345], [10.298, 2.601, 14.75], [3.508, 5.543, 21.913], [3.509, 9.42, 23.388], [10.51, 0.297, 21.912], [10.51, 4.173, 23.389], [3.51, 1.73, 23.443], [7.01, 6.98, 23.441], [10.53, 6.461, 18.098], [1.761, 4.134, 21.432], [9.834, 3.865, 16.322], [10.381, 5.278, 19.733], [10.604, 5.758, 16.134], [6.82, 2.762, 19.095], [7.062, 5.283, 19.751], [8.758, 4.135, 21.433], [8.76, 2.879, 23.016], [10.643, 8.028, 19.368], [10.51, 1.732, 23.44], [3.509, 6.979, 23.438], [5.26, 1.408, 21.625], [10.51, 6.983, 23.44], [8.991, -0.16, 17.768], [10.445, 8.533, 15.787], [8.728, 7.694, 17.694], [8.758, 9.384, 21.428], [1.471, -0.119, 17.516], [7.026, 8.052, 19.506], [5.196, 7.869, 17.828], [8.614, 7.57, 14.178], [8.759, 6.659, 21.624], [1.848, 5.507, 18.083], [7.005, 10.085, 16.268], [6.857, 6.605, 18.108], [3.484, 8.025, 19.671], [8.775, 5.072, 17.74], [8.412, 8.696, 15.904], [7.009, 0.294, 21.915], [10.58, 0.022, 19.805], [0.844, 3.165, 17.34], [10.509, 9.423, 23.382], [1.761, 8.13, 23.012], [5.259, 9.381, 21.431], [1.761, 1.411, 21.625], [8.845, 9.1, 19.355], [1.684, 3.847, 19.253], [5.261, 4.132, 21.43], [7.01, 1.73, 23.441], [7.01, 9.421, 23.387], [5.26, 8.127, 23.014], [2.07, 7.526, 14.733], [8.759, 1.411, 21.624], [3.509, 0.294, 21.916], [3.578, 6.615, 18.298], [1.759, 6.66, 21.623], [5.198, 9.358, 19.289], [10.509, 5.545, 21.916], [5.261, 2.879, 23.014], [8.811, 2.466, 17.473], [1.241, 0.218, 14.867], [3.674, 9.647, 15.635], [2.935, 6.129, 13.502], [7.26, 1.029, 17.985], [10.499, 1.273, 18.147], [3.766, 4.336, 14.171], [7.607, 0.544, 13.082], [5.195, 5.279, 17.859], [5.182, 0.245, 15.755], [1.797, 9.15, 15.953], [5.278, 0.345, 17.738], [0.31, 8.67, 12.153], [8.968, 4.906, 14.26], [3.593, 5.324, 19.869], [5.999, -0.002, 14.083], [10.555, 6.806, 14.461], [3.158, 1.911, 12.478], [7.005, 6.969, 15.987], [1.01, 5.339, 13.267], [3.422, 2.909, 19.032], [10.171, 3.903, 13.1]]}, "run_times": ["melt and quench of 2 cells with the learned potential PET-MAD, 64 runs (166 atoms): 2,144 to 5,477 s each on 4 vCPUs (AMD EPYC, Intel Xeon).", "r²SCAN relaxation, 127 runs (166 atoms): 121 to 1,001 s each on 16 vCPUs (AMD EPYC, Intel Xeon).", "HSE06 single point, 4 runs (166 atoms): 422 to 528 s each on 16 vCPUs (AMD EPYC)."]}